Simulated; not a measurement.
{"formula": "CaNiCoF6", "space_group": "P4_2nm", "property": "lattice thermal conductivity", "of": {"temperature_K": 300}, "method": {"name": "the phonons' Boltzmann equation with three-phonon, four-phonon and isotope scattering but none by spins, and wave-like tunnelling between branches, on forces from r²SCAN+U", "program": "The DFT code, phono3py 4.13 and FourPhonon 1.3, with our own scripts for the force constants", "known_error": "In our test of r²SCAN near 300 K on 44 crystals that are bonded in three dimensions, it lay typically 13% above single crystals' measured values and 50% above polycrystals', and one in ten was off by a factor of 2. None of those was a metal or a magnet, or held hydrogen."}, "notes": ["The crystal is taken as perfectly ordered, and any mixing of its elements on one kind of site, as in a solid solution, would usually lower the conductivity, and greatly if their masses differ widely.", "The conductivity is a mean over directions, for the perfect lattice as it is at 0 K, whether or not that survives to this temperature.", "The force constants were fitted to the forces in 78 randomly displaced supercells, with Born charges found by perturbation theory with PBEsol+U, on the crystal as relaxed in that, with a U of 3.32 eV on Co and 6.2 eV on Ni.", "The forces are those of the ferrimagnetic state that was calculated, at 0 K. Heat that the spins carry is left out, and so is their scattering of phonons. That scattering would lower the lattice's part, above all where the spins are disordered. In our test at 300 K, MnF₂, MnO and MnTe, and NiO and Fe₂O₃ with a U, came out at 0.7 to 1.4 times their measured conductivities, but Cr₂O₃ at 3.4 times.", "The strongest bonds set the cubic forces' share, which says little of a loosely held atom.", "The carriers' medians are weighted by the heat that each mode carries, and that of the free path needn't be the product of the other two. These medians follow whichever modes still carry the heat, so more scattering can raise them.", "Branches are counted from the lowest at each wavevector.", "The phonons' mesh has 405 wavevectors, and a listed mode's share of the heat is that of all its equivalent wavevectors together. The modes nearest Γ also stand for the longer waves that the mesh misses, so their shares, and those of the lowest frequencies, depend on the mesh. The four-phonon rates are sampled at random, so the lifetime and share of a mode that is scattered mostly that way can be far off.", "Tunnelling between branches is in the conductivity, and is left out of the shares of the heat and of the medians.", "An element's sites are numbered in the order in which the structure lists them.", "The heat capacity and the diffusivity too are the vibrations' alone.", "Wavevectors q are in the reciprocal axes of the conventional cell.", "The remaining notes are on the crystal's structure and ground state.", "In our tests on five chlorides and bromides, the gap in r²SCAN with a U was up to 1.5 eV too narrow. We have tested no fluoride, whose gap may be several eV too narrow.", "r²SCAN+U can choose the wrong magnetic order, or give one to a crystal that really has none."], "values": {"conductivity_W_per_m_K": 4.0, "conductivity_by_axis_W_per_m_K": {"a": 3.5, "b": 3.5, "c": 5.0}, "isotopically_pure_conductivity_W_per_m_K": 4.1, "conductivity_in_100_nm_grains_W_per_m_K": 3.4, "conductivity_by_axis_within_one_100_nm_grain_W_per_m_K": {"a": 3.0, "b": 3.0, "c": 4.2}, "frequency_below_which_heat_is_carried_in_100_nm_grains_cm-1": {"50%": 88, "90%": 244}, "percent_of_heat_by_the_lowest_three_branches_in_100_nm_grains": 44, "lattice_thermal_diffusivity_mm2_per_s": 1.4, "isochoric_heat_capacity_MJ_per_m3_K": 2.79, "heat_carriers": {"median_free_path_nm": 9.2, "median_speed_km_per_s": 2.7, "median_lifetime_ps": 2.8, "percent_of_heat_capacity_that_carries_half_the_heat": 1.7}, "frequency_below_which_heat_is_carried_cm-1": {"50%": 76, "90%": 220}, "percent_of_heat_by_frequency_cm-1": {"0 to 50": 35, "50 to 100": 30, "100 to 150": 13, "150 to 200": 8, "200 to 250": 6, "250 to 300": 4, "over 300": 3}, "percent_of_heat_by_branch": {"1": 23, "2": 18, "3": 10, "4": 5, "5": 4, "6": 2, "7 to 54": 38}, "modes_that_carry_the_most_heat": [{"branch": 1, "at": "q = (1/9, 0, 0)", "equivalent_wavevectors": 4, "frequency_cm-1": 20, "speed_km_per_s": 2.7, "lifetime_ps": 48, "percent_of_heat": 3.6}, {"branch": 3, "at": "q = (0, 0, 1/5)", "equivalent_wavevectors": 2, "frequency_cm-1": 46, "speed_km_per_s": 6.7, "lifetime_ps": 16, "percent_of_heat": 3.2}, {"branch": 2, "at": "q = (1/9, 0, 1/5)", "equivalent_wavevectors": 8, "frequency_cm-1": 39, "speed_km_per_s": 3.9, "lifetime_ps": 12, "percent_of_heat": 3.0}, {"branch": 1, "at": "q = (1/9, 0, 1/5)", "equivalent_wavevectors": 8, "frequency_cm-1": 30, "speed_km_per_s": 2.8, "lifetime_ps": 21, "percent_of_heat": 2.9}, {"branch": 2, "at": "q = (1/9, 0, 0)", "equivalent_wavevectors": 4, "frequency_cm-1": 35, "speed_km_per_s": 4.3, "lifetime_ps": 14, "percent_of_heat": 2.8}, {"branch": 2, "at": "q = (1/9, 1/9, 1/5)", "equivalent_wavevectors": 8, "frequency_cm-1": 44, "speed_km_per_s": 3.5, "lifetime_ps": 13, "percent_of_heat": 2.4}, {"branch": 7, "at": "q = (1/9, 0, 2/5)", "equivalent_wavevectors": 8, "frequency_cm-1": 99, "speed_km_per_s": 6.0, "lifetime_ps": 4.4, "percent_of_heat": 2.1}, {"branch": 1, "at": "q = (2/9, 1/9, 1/5)", "equivalent_wavevectors": 16, "frequency_cm-1": 44, "speed_km_per_s": 3.2, "lifetime_ps": 6.5, "percent_of_heat": 1.7}], "heat_capacity_weighted_anharmonic_linewidth_percent_of_frequency": 3.5, "cubic_forces_at_classical_thermal_displacements_percent_of_harmonic": 23, "four_phonon_percent_of_heat_carrying_phonons_scattering": 21, "tunnelling_percent_of_conductivity": 18}, "structure": {"cell": {"a": 4.86, "c": 9.736}, "sites": [["Ca", "2a", 0, 0, 0], ["Ni", "2a", 0, 0, 0.3329], ["Co", "2a", 0, 0, 0.6681], ["F", "4c", 0.1794, 0.1794, 0.4978], ["F", "4c", 0.2036, 0.2036, 0.1806], ["F", "4c", 0.2072, 0.2072, 0.8228]], "relaxed_in": "r²SCAN+U (U = 2.4 eV on Ni and 2.3 eV on Co)", "starting_structure": "a calculated one from the Alexandria database"}, "ground_state": {"method": "r²SCAN+U", "program": "dft", "energy_above_hull_meV_per_atom": 45, "magnetic_order": "ferrimagnetic"}, "notes_on_the_results": {"notes": ["The conductivity would be 29% higher without four-phonon scattering, and 1% lower in the relaxation-time approximation.", "Our own correction for the longest sound waves, which phono3py's mesh samples poorly, gives 9% of the conductivity.", "The grains' walls are taken to scatter every phonon. The conductivity in grains includes 0.71 W/(m K) of tunnelling, which was calculated again with the walls' scattering added to the modes' widths. The values by axis within one grain include tunnelling.", "Tunnelling isn't calculated again for the mean values without four-phonon scattering and with one isotope of each element, but is held at 0.71 W/(m K).", "By the fitted force constants, the lowest optical mode at Γ is 42 cm⁻¹, moving the atoms mostly perpendicular to c, with 100% of its kinetic energy on F (42% on F1 and 31% on F3); and the lowest mode of the waves that double the cell, at Z, is 41 cm⁻¹, moving the atoms mostly perpendicular to c, with 40% of its kinetic energy on F (17% on F2 and 16% on F3), 22% on Ca, 20% on Ni and 19% on Co. A mode can be low because its atoms are heavy, so these shares needn't show which atom is held most loosely.", "A separate calculation of its harmonic spectrum, by frozen waves, found no imaginary mode at its own wavevectors."]}, "run_times": {"this_property": ["Drawing of randomly displaced supercells: 3 s on 4 vCPUs (AMD EPYC).", "r²SCAN+U single point, 82 runs (spin-polarised): from 46 s (54 atoms, 2×2×2 k-mesh) to 5.2 min (90 atoms, 6 k-points) on 16 vCPUs (AMD EPYC), summing to 2.3 h.", "PBEsol+U single point, 5 runs (18 atoms, spin-polarised): from 7 s (32 k-points, light settings) to 32 s (192 k-points) on 4 vCPUs (AMD EPYC), summing to 92 s.", "PBEsol+U search for the lowest filling of the orbitals, 2 runs (18 atoms, 18 k-points, spin-polarised, light settings): 12 to 58 s each on 4 vCPUs (AMD EPYC).", "PBEsol+U relaxation (18 atoms, 75 k-points, spin-polarised, 5 steps): 12 s on 16 vCPUs (AMD EPYC).", "PBEsol+U single point with band energies, 2 runs (18 atoms, 192 k-points, spin-polarised): 15 s (bands at 22 k-points) and 20 s (bands at 49 k-points) on 16 vCPUs (AMD EPYC).", "PBEsol+U DFPT permittivity and Born charges with their ground state (18 atoms, 75 k-points, further k-points of its own for the field's response, spin-polarised): 70 s on 16 vCPUs (AMD EPYC).", "phono3py and FourPhonon, phonon Boltzmann transport with three-phonon scattering and randomly sampled four-phonon processes, after a fit of force constants to given forces (18 atoms, 405 three-phonon q-points): 2.8 min on 16 vCPUs (AMD EPYC).", "Together these used 39 vCPU-hours."]}}